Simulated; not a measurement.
{"formula": "HfNbZn6", "space_group": "P4/mmm", "property": "plasma frequency and Fermi velocity", "method": {"name": "r²SCAN", "program": "The DFT code and BoltzTraP2 26.3.1", "known_error": "In our tests on 28 metals, its plasma frequencies missed the measured ones by 13% in the median and were mostly too high, most of all in the magnets Fe and FeSn, at 1.7 and 2.6 times the measured."}, "notes": ["BoltzTraP2 interpolated the bands from 168 irreducible k-points. The sums over the Fermi surface are at 300 K, without spin–orbit coupling. The plasma frequency is Drude's, unscreened. All electrons are taken to have one mean free path λ, which isn't calculated. Correlations that make electrons heavier are left out."], "values": {"plasma_frequency_eV": 4.08, "rms_fermi_velocity_1e5_m_per_s": 4.69, "resistivity_times_mean_free_path_1e-16_ohm_m2": 15.0, "lowest_plasma_frequency_eV": 3.6, "highest_plasma_frequency_eV": 4.29, "resistivity_times_mean_free_path_along_best_axis_1e-16_ohm_m2": 13.3, "resistivity_times_mean_free_path_along_worst_axis_1e-16_ohm_m2": 20.2}, "structure": {"cell": {"a": 3.951, "c": 7.894}, "sites": [["Hf", "1a", 0, 0, 0], ["Nb", "1b", 0, 0, 0.5], ["Zn", "1c", 0.5, 0.5, 0], ["Zn", "1d", 0.5, 0.5, 0.5], ["Zn", "4i", 0, 0.5, 0.2564]], "relaxed_in": "r²SCAN", "starting_structure": "a calculated one from the Alexandria database"}, "ground_state": {"method": "r²SCAN", "program": "dft", "energy_above_hull_meV_per_atom": 15, "magnetic_order": "none"}, "notes_on_the_results": {"notes": ["The plasma frequency is 4.29 eV in the ab plane and 3.60 along c, with a root mean square of 4.08. On their own k-mesh, these sums have 0.45 states per eV and atom at the Fermi level.", "The resistivity times λ is 13.3 × 10⁻¹⁶ Ω m² in the ab plane and 20.2 along c, with a harmonic mean of 15.0."]}, "run_times": {"this_property": ["r²SCAN single point with band energies, 2 runs (8 atoms, 384 k-points): 10 s (bands at 72 k-points) and 15 s (bands at 168 k-points) on 4 vCPUs (AMD EPYC).", "r²SCAN single point with band energies (8 atoms, 384 k-points, bands at 320 k-points): 9 s on 16 vCPUs (AMD EPYC).", "BoltzTraP2, band interpolation and Boltzmann transport, 2 runs (8 atoms, 6 bands): 6 s (72 irreducible k-points) and 9 s (168 irreducible k-points) on 4 vCPUs (AMD EPYC).", "Together these used 5.1 vCPU-minutes."]}}